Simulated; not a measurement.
{"step": "SiHI2* → SiI2* + H*", "face": "CsCl-type RuSi(110)", "about": "Part of a network of reactions for the thermal atomic layer deposition of RuSi on itself. The slab was cut from the crystal at rev-vdW-DF2's lattice (a = 2.931 Å), and is 6.3 Å thick, with its lowest 50% of atoms held and Ru and Si outermost. In rev-vdW-DF2 it had the lowest surface energy of 8 endings of 5 low-index faces that aren't polar, each in its smallest cell, at chemical potentials midway between those of the film's equilibria with its two neighbouring solids. In rev-vdW-DF2's tests of this slab with Cl, CO and an adatom, a finer k-mesh than the energies' moved an energy of adsorption by up to 0.03 eV (1.5%), a wider cell (where the site was the same) by 0.02 eV (1.1%), and more held layers by 0.04 eV (2.2%), where the percentages are of those energies' mean size. The film is taken to be this form of the crystal, though it may grow in another, or be amorphous.", "method": "Plane-wave PAW DFT in our DFT code. rev-vdW-DF2 made the structures and vibrations, from starts that learned potentials proposed, and r²SCAN+rVV10, optB88-vdW and RPBE are single points on those structures. optB88-vdW is close kin to rev-vdW-DF2, so their agreement shows little, and RPBE has no dispersion, so it binds large fragments too weakly. A star marks what is adsorbed. Each fragment is alone in its cell on a clean face, where a film that grows is crowded and rough. Energies are electronic, with no zero-point energy unless they say so. The slab is Ru32Si32, with its lowest 32 atoms held, in a cell of 0.97 nm² by 22.5 Å, with a dipole correction. Its k-mesh is 2×2 shifted for structures and 3×3 for energies, which are extrapolated from a Gaussian smearing of 0.2 eV. Each energy had a search for lower electronic states. rev-vdW-DF2's also tested for a magnet, and the other methods have spin only where it found one. Wavenumbers are with the slab held still, so by the reduced mass the stretch of a bond to one of its atoms is too low, by up to about half where that atom is much the lighter. Reactants and products are each at their lowest found, and apart, from runs that aren't among those timed here. Atoms count as bonded within 1.22 times the sum of their covalent radii plus 0.1 Å, and hollows of different stacking aren't told apart.", "search": "The learned potential PET-MAD began 18 scans and 40 guesses with the bonds half made, and refined the lowest, which it also tried at 24 other places. Another learned potential climbed from 32 copies of the lowest tops. DFT tried 3 of the lowest paths, and a lower one may exist. Moves between sites and conformers are taken to be faster than the step. One calculator jumped between all these structures, which is the likely cause of any warning on its trajectory's energy.", "known_errors": ["Against 15 barriers of small molecules on Ru, Rh, Ir and NiAl, derived from measurements (three are those of functionals that match molecular beams, one of them RPBE), the mean absolute error was 0.41 eV (46% of the mean size) in rev-vdW-DF2, 0.50 (55%) in r²SCAN+rVV10, 0.35 (39%) in optB88-vdW and 0.16 (18%) in RPBE. On average rev-vdW-DF2 put the 7 from the gas 0.56 eV (77%) too low, the 5 splittings on the surface 0.29 eV (31%) too low and the 3 recombinations 0.28 eV (22%) too high. In rev-vdW-DF2, 29 differences between them of over 0.2 eV (0.87 on average) were 58% off, and 86% had the right sign. So rev-vdW-DF2 missed our pass mark (0.2 eV and 25%, with differences under 50% off and 85% right in sign). RPBE met it. Trends between faces are barely tested. No measured case had a halogen, a precursor or a large ligand, or was on Mo or a silicide.", "A random 162 steps were searched again on PET-MAD alone, about three times as hard and from another seed. In rev-vdW-DF2 its top was over 0.1 eV lower (about 14% of a typical barrier) in 24, and that much higher in 11. Only 10 of the lower ones were converged saddles that lead to the products, and those were at most 0.5 eV lower.", "As a test of the program alone, VASP made r²SCAN+rVV10 single points on the same structures for 1099 steps of smaller fragments without spin. Its barriers differed from our DFT code's by a mean 0.004 eV (0.6% of their mean size), and by at most 0.03."], "outcome": "The top is a saddle that was converged on DFT's forces, with a negative curvature along its mode. DFT relaxations from its two sides gave the structures before and after it. Those could stop at 0.05 eV/Å, so either may be a shelf and no true minimum.", "top_above_the_reactants_eV": {"rev-vdW-DF2": 0.78, "r²SCAN+rVV10": 0.85, "optB88-vdW": 0.8, "RPBE": 0.56, "range": "0.29 eV, 39% of their mean size (0.07 eV without RPBE)"}, "reaction_energy_eV": {"rev-vdW-DF2": 0.46, "r²SCAN+rVV10": 0.62, "optB88-vdW": 0.48, "RPBE": 0.58, "range": "0.16 eV, 30% of their mean size (0.16 eV without RPBE)", "signs": "agree"}, "rates": {"about": "By transition-state theory, at kT/h over the highest in free energy of the top and the two sides, with no tunnelling, diffusion or count of equivalent paths. Where two fragments meet, a constant is per site, and is to be multiplied by both coverages. The adsorbate's atoms vibrate harmonically on a rigid slab, with imaginary modes and those under 50 cm⁻¹ raised to that, which understates the entropy of what is loosely bound.", "°C": [200, 300, 400], "forward": {"rev-vdW-DF2_zero_point_change_to_the_top_eV": -0.09, "rev-vdW-DF2_prefactor_over_the_top_at_300_°C_per_s": "2.2e+13", "log10_rate_constant_per_s": {"rev-vdW-DF2": [6.0, 7.3, 8.3], "r²SCAN+rVV10": [5.1, 6.6, 7.7], "optB88-vdW": [5.7, 7.1, 8.1], "RPBE": [8.0, 9.1, 9.9], "range": [2.9, 2.5, 2.2], "range_without_RPBE": [0.9, 0.7, 0.6]}}, "backward": {"rev-vdW-DF2_zero_point_change_to_the_top_eV": -0.03, "rev-vdW-DF2_prefactor_over_the_top_at_300_°C_per_s": "4.7e+12", "log10_rate_constant_per_s": {"rev-vdW-DF2": [9.6, 10.1, 10.5], "r²SCAN+rVV10": [10.5, 10.9, 11.2], "optB88-vdW": [9.5, 10.1, 10.5], "RPBE": [13.0, 13.1, 13.1], "range": [3.5, 3.0, 2.6], "range_without_RPBE": [1.0, 0.8, 0.7]}}}, "in_rev-vdW-DF2": {"apart": {"SiHI2*": "I to 1 Ru (×2); Si to 1 Ru", "H*": "H to 1 Ru", "SiI2*": "I to 1 Ru (×2); Si to 1 Ru"}, "along_the_path": {"before": {"eV_against_the_top_on_the_structures_mesh": -0.39, "parting_Si2–H3_Å": 1.74, "bonded": "Si to 2 Ru; H to 1 Ru"}, "top": {"eV_against_the_top_on_the_structures_mesh": 0.0, "parting_Si2–H3_Å": 3.46, "bonded": "Si to 2 Ru and 2 Si; H to 1 Ru"}, "after": {"eV_against_the_top_on_the_structures_mesh": -0.23, "parting_Si2–H3_Å": 4.52, "bonded": "Si to 2 Ru and 2 Si; H to 1 Ru"}}, "at_the_top": {"bonds_to_the_slab_Å": {"Si2–Ru(s)": [2.39, 2.46], "Si2–Si(s)": [2.88, 2.93], "H3–Ru(s)": [1.7]}, "own_bonds_Å": {"I1–Si2": 2.53, "Si2–I4": 2.51}, "bader_charge_e": -0.03, "bader_charges_e": {"I1": -0.41, "Si2": 0.95, "H3": -0.14, "I4": -0.42}, "work_function_eV": {"clean": 5.14, "with_it": 5.36}, "d_band_centre_of_the_bonded_atoms_when_clean_eV": -1.33, "largest_move_of_a_slab_atom_Å": 0.14, "wavenumbers_cm-1": "464i 18 23 28 62 68 113 190 241 317 386 1562", "structure_Å": "I1 0.00 0.00 3.43; Si2 1.60 -1.20 1.89; H3 3.61 1.55 1.25; I4 3.23 -2.18 3.54; Si(s) -0.02 0.13 -0.08; Si(s) 3.47 -2.34 -0.06; Ru(s) 0.86 -2.34 -0.07; Ru(s) 2.52 0.03 -0.02; Ru(s) 4.19 2.38 -0.10"}}, "run_times": ["a search for a fragment's poses with the learned potential PET-MAD (68 atoms): 401 s on 16 vCPUs (AMD EPYC).", "a search for a step's saddles with the learned potential PET-MAD (68 atoms): 625 s on 16 vCPUs (AMD EPYC).", "rev-vdW-DF2 search for a saddle and its ends in our DFT code, with the learned potential PET-MAD choosing the steps, 2 runs (68 atoms): 359 to 421 s each on 16 vCPUs (AMD EPYC).", "rev-vdW-DF2 relaxation of a slab in our DFT code (64 atoms): 22 s on 16 vCPUs (AMD EPYC).", "rev-vdW-DF2 single point on a slab in our DFT code, with a search for lower electronic states, 3 runs (64 to 68 atoms): 13 to 247 s each on 16 vCPUs (AMD EPYC).", "r²SCAN+rVV10 single point on a slab in our DFT code, with a search for lower electronic states, 2 runs (64 to 68 atoms): 57 to 62 s each on 16 vCPUs (AMD EPYC).", "optB88-vdW single point on a slab in our DFT code, with a search for lower electronic states, 2 runs (64 to 68 atoms): 25 to 33 s each on 16 vCPUs (AMD EPYC).", "RPBE single point on a slab in our DFT code, with a search for lower electronic states, 2 runs (64 to 68 atoms): 15 to 118 s each on 16 vCPUs (AMD EPYC, Intel Xeon).", "searches for saddles and their ends with a learned potential, and not DFT (68 atoms): 21 s on one shared H100.", "rev-vdW-DF2 force constants of an adsorbate by finite differences in our DFT code (68 atoms): 151 s on 16 vCPUs (AMD EPYC)."]}